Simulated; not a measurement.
{"formula": "Y8As3NSe4", "space_group": "R-3m", "property": "relaxed structure and formation energy", "method": {"name": "r²SCAN", "program": "dft", "known_error": "On compounds other than oxides and halides in our tests, it missed measured formation enthalpies by 0.06 eV per atom and volumes by 1.6% on average. Its competing phases and elements may have used any of our builds. Put on one zero, their energies agreed within 0.13 meV per atom in nine of ten, but about one magnetic run in fifty ended in another state."}, "notes": ["A learned potential took the relaxation's first steps, and DFT finished it. No distortion of lower symmetry was looked for, except any that an order of spins or orbitals brings, so the crystal may be unstable against one.", "The hull is built from a list of measured and predicted phases of these elements, in the same method. Most of those were relaxed by a learned potential and then loosely by DFT, which in a few left the potential's cell as it was.", "In our tests the cohesive energies of 22 transition metals missed by 0.4 eV per atom on average, and a compound carries its elements' errors in proportion.", "The states at the Fermi level are averaged over about 0.1 eV.", "A label such as Y1 counts that element's sites, in the structure's order.", "Our list of phases has no other structure of this formula, so none was compared."], "structure": {"cell": {"a": 8.014, "c": 19.927}, "sites": [["Y", "6c", 0, 0, 0.246], ["Y", "18h", 0.154, 0.846, 0.5735], ["As", "9d", 0.5, 0, 0.5], ["N", "3b", 0, 0, 0.5], ["Se", "3a", 0, 0, 0], ["Se", "9e", 0.5, 0, 0]], "relaxed_in": "r²SCAN", "before_relaxation": {"source": "a calculated one from the Alexandria database", "space_group": "R-3m", "cell": {"a": 8.042, "c": 20.008}, "sites": [["Y", "6c", 0, 0, 0.2463], ["Y", "18h", 0.1536, 0.8464, 0.5736], ["As", "9d", 0.5, 0, 0.5], ["N", "3b", 0, 0, 0.5], ["Se", "3a", 0, 0, 0], ["Se", "9e", 0.5, 0, 0]]}}, "values": {"formation_energy_eV_per_atom": -1.914, "energy_above_hull_meV_per_atom": 73, "cohesive_energy_eV_per_atom": 5.44, "band_gap_eV": 0.0, "states_at_fermi_level_per_eV_per_atom": 0.34, "unenhanced_sommerfeld_coefficient_mJ_per_K2_per_mol_of_atoms": 0.8, "density_g_per_cm3": 5.69, "volume_Å3_per_atom": 23.09, "magnetic_order": "none", "dimensions_of_bonding": 3, "is_polar": false, "nearest_neighbours_Å": {"Y–N": 2.59, "Y–As": 2.8, "Y–Se": 2.89}, "neighbours": {"Y1": "3 As at 2.80 Å and 3 Se at 2.89 Å [YAs₃Se₃ octahedron]", "Y2": "1 N at 2.59 Å, 2 As at 2.82 Å, 3 Se (2 at 2.90 and 1 at 3.10 Å) and 4 Y (2 at 3.63 and 2 at 3.70 Å) [YNAs₂Se₃ octahedron, angles 84 to 96°]", "As": "6 Y (2 at 2.80 and 4 at 2.82 Å)", "N": "6 Y at 2.59 Å", "Se1": "6 Y at 3.10 Å", "Se2": "6 Y (2 at 2.89 and 4 at 2.90 Å)"}, "lowest_mixture_of_other_formulas": [{"formula": "Y8As3Se5", "space_group": "R-3m", "share_of_atoms": 0.5, "formation_energy_eV_per_atom": -1.996, "structure_is_by_analogy": true}, {"formula": "Y2AsSe", "space_group": "R-3m", "share_of_atoms": 0.375, "formation_energy_eV_per_atom": -1.984, "structure_is_by_analogy": true}, {"formula": "YN", "space_group": "Fm-3m", "share_of_atoms": 0.125, "formation_energy_eV_per_atom": -1.959, "structure_is_from": "the Materials Project"}], "energy_above_that_mixture_meV_per_atom": 73}, "notes_on_the_results": {"notes": ["Through its 3 As and 3 Se, Y1 shares edges with 12 Y, and corners with 6 Y (Y–As/Se–Y 180°). Through its 2 As, 1 N and 3 Se, Y2 shares edges with 12 Y, and corners with 6 Y (Y–N/As/Se–Y 180°).", "The formation energy is relative to hcp Y (ferromagnetic in r²SCAN, unlike the real metal; the moments lower that metal by about 40 meV per Y atom), black As (not its usual form), N₂ molecules and trigonal Se.", "No lower state came from starting with parallel spins."]}, "run_times": {"relaxation_and_ground_state": ["The learned potential PET-MAD, first guess at the structure, which DFT may not use (16 atoms): 10 s on 4 vCPUs (Intel Xeon).", "r²SCAN single point, 2 runs (16 atoms): 22 s (108 k-points, light settings) and 59 s (3×3×3 k-mesh, spin-polarised) on 4 vCPUs (Intel Xeon).", "r²SCAN single point, 3 runs (16 atoms): from 9 s to 22 s (both of those: 108 k-points, spin-polarised, light settings) on 16 vCPUs, summing to 45 s.", "r²SCAN relaxation (16 atoms, 5×5×5 k-mesh, 5 steps): 21 s on 16 vCPUs (Intel Xeon).", "r²SCAN single point with band energies (16 atoms, 5×5×5 k-mesh, bands at 65 k-points): 9 s on 16 vCPUs (AMD EPYC).", "Together these used 26 vCPU-minutes."]}}